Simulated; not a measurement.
{"formula": "Rb3PbMn2Br9", "space_group": "P-3m1", "property": "magnetocrystalline anisotropy and orbital moments", "method": {"name": "r²SCAN with spin–orbit coupling, in the projected form, by second variation", "program": "dft", "known_error": "On insulators with first-row d³ or high-spin d⁵ ions in our tests, it missed the measured anisotropy by up to 0.35 meV per magnetic atom. On eight of those in the DFT code, second variation missed by up to 0.13 meV, which was half of that crystal's measured value, and gave the wrong sign for one with a tiny anisotropy. r²SCAN has no unique form for spins that can tilt. On 60 random magnets with small cells, in the DFT code but with older PAW data and coarser k-meshes, the spin–orbit part in its multicollinear form, which we trust less, differed from the projected form's by a median of 21%, and had the other sign for 6. In the projected form, second variation came within 10% of self-consistent runs for 56 of the 58 of those that had both."}, "notes": ["In the calculated order, spins are opposed in all of the Mn–Mn pairs at 5.37 Å and in none at 7.74 Å. The real crystal's pattern can be another.", "Spin–orbit coupling is added to the collinear state by second variation. In r²SCAN the spin moments within atomic spheres are Mn ±4.45 μB. This calculation leaves out the U, so its moments and gap differ from the ground state's. Without spin–orbit coupling, and on a rough k-mesh, the gap is about 3.0 eV.", "With so heavy an element, second variation can be a third off a self-consistent result.", "The anisotropy is for 0 K, and includes the dipolar energy. We haven't tested the orbital moments against measurements.", "The remaining notes are on the crystal's structure and ground state.", "In our tests on five chlorides and bromides, the gap in r²SCAN with a U was up to 1.5 eV too narrow.", "With spin–orbit coupling a gap in r²SCAN+U+rVV10 is usually too narrow, so it needn't be nearer the real one than the gap without.", "r²SCAN+U+rVV10 can choose the wrong magnetic order, or give one to a crystal that really has none."], "caution": "Some of these results are doubtful; see the notes after them.", "values": {"anisotropy_constant_MJ_per_m3": 0.0075, "anisotropy_energy_meV_per_magnetic_atom": 0.012, "easy_axis": "c", "direction_is_clear_of_the_known_error": false, "orbital_moments_μB": {"spins along c": {"Mn": 0.014}, "spins along a": {"Mn": 0.014}}}, "structure": {"cell": {"a": 7.74, "c": 9.637}, "sites": [["Rb", "1a", 0, 0, 0], ["Rb", "2d", "1/3", "2/3", 0.318], ["Pb", "1b", 0, 0, 0.5], ["Mn", "2d", "1/3", "2/3", 0.8453], ["Br", "3e", 0.5, 0, 0], ["Br", "6i", 0.1738, 0.8262, 0.6839]], "relaxed_in": "r²SCAN+U+rVV10 (U = 1.7 eV on Mn)", "starting_structure": "a calculated one from the Alexandria database"}, "ground_state": {"method": "r²SCAN+U+rVV10", "program": "dft", "energy_above_hull_meV_per_atom": 45, "magnetic_order": "antiferromagnetic"}, "notes_on_the_results": {"notes": ["The easy axis comes out as c. Spins at right angles to it, along a, cost 0.0116 meV per magnetic atom more, so K = 0.0075 MJ/m³, to within about 0.0008 from the k-points and their smearing. K is less than semilocal functionals usually miss by in an insulator, so which direction is easier isn't settled.", "In meV per magnetic atom, the energy along a less that along c is made of +0.0193 from spin–orbit coupling in second variation and −0.0077 from the dipolar fields between the atoms (without a sample's shape). Half the change in each element's spin–orbit energy is Rb +0.0000, Pb +0.0172, Mn +0.0037, Br +0.0012. That splits what two elements cause together equally between them, and would add up to the first part if second order were exact.", "Orbital moments are means over a site's atoms, projected on orthogonalised (Löwdin) atomic orbitals, in second variation, and positive where parallel to the atom's spin.", "The dipolar part is summed over the spin density of the run without spin–orbit coupling. It leaves out each atom's field on itself, taking an atom to be all the points that lie nearest to it. With touching spheres as the atoms, it would be −0.0075 meV per magnetic atom, in place of −0.0077.", "In its projected form, r²SCAN sees the spin density only along the direction that is being tested, so a tilt of the spins away from that direction has no exchange field.", "The finest k-mesh has 144 points, with a smearing of 0.05 eV. The directions are compared by their free energies at that smearing. The PAW data and the cutoff, of 528 eV, are the defaults of the DFT code.", "The remaining notes are on the crystal's structure and ground state.", "In rougher runs, whose k-points may differ, another magnetic order lies only 1.6 meV per Mn above the one that is given, and has a gap in r²SCAN+U+rVV10 that is about 0.4 eV narrower."]}, "run_times": {"this_property": ["r²SCAN single point (15 atoms, 18 k-points, spin-polarised): 46 s on 4 vCPUs (Intel Xeon).", "NumPy and SciPy, dipolar sum over the spin density: 39 s on 4 vCPUs (Intel Xeon).", "r²SCAN single point with force-theorem magnetic anisotropy, continued from the converged state, 2 runs (15 atoms, 18 k-points, spin-polarised): 5.3 min and 8.1 min (144-point k-mesh for the non-self-consistent bands) on 4 vCPUs (Intel Xeon).", "Together these used 59 vCPU-minutes."]}}